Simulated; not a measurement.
{"step": "Ir(acac)2* → Ir(CH3C(O)CC(CH3)O)(acac)* + H*", "abbreviations": {"acac": "acetylacetonate, C5H7O2"}, "face": "Ir(211)", "about": "Part of a network of reactions for the thermal atomic layer deposition of Ir on itself. The slab was cut from the crystal at rev-vdW-DF2's lattice (a = 3.859 Å), and is 8.5 Å thick, with its lowest 50% of atoms held. It has (111) terraces three atoms wide, between (100) steps. In rev-vdW-DF2's tests of this slab with Cl, CO and an adatom, a finer k-mesh than the energies' moved an energy of adsorption by up to 0.008 eV (0.4%), a wider cell (where the site was the same) by 0.009 eV (0.5%), and more held layers by 0.02 eV (1.2%), where the percentages are of those energies' mean size.", "method": "Plane-wave PAW DFT in our DFT code. rev-vdW-DF2 made the structures and vibrations, from starts that learned potentials proposed, and r²SCAN+rVV10, optB88-vdW and RPBE are single points on those structures. optB88-vdW is close kin to rev-vdW-DF2, so their agreement shows little, and RPBE has no dispersion, so it binds large fragments too weakly. A star marks what is adsorbed. Each fragment is alone in its cell on a clean face, where a film that grows is crowded and rough. Energies are electronic, with no zero-point energy unless they say so. The slab is Ir120, with its lowest 60 atoms held, in a cell of 1.82 nm² by 25 Å, with a dipole correction. Its k-mesh is 2×2 shifted for structures and 2×2 shifted for energies, which are extrapolated from a Gaussian smearing of 0.2 eV. Each energy had a search for lower electronic states. rev-vdW-DF2's also tested for a magnet, and the other methods have spin only where it found one. Wavenumbers are with the slab held still, so by the reduced mass the stretch of a bond to one of its atoms is too low, by up to about half where that atom is much the lighter. Reactants and products are each at their lowest found, and apart, from runs that aren't among those timed here. Atoms count as bonded within 1.22 times the sum of their covalent radii plus 0.1 Å, and hollows of different stacking aren't told apart.", "search": "The learned potential PET-MAD began 18 scans and 40 guesses with the bonds half made, and refined the lowest, which it also tried at 24 other places. Another learned potential climbed from 32 copies of the lowest tops. DFT tried 3 of the lowest paths, and a lower one may exist. Moves between sites and conformers are taken to be faster than the step. One calculator jumped between all these structures, which is the likely cause of any warning on its trajectory's energy.", "known_errors": ["Against 15 barriers of small molecules on Ru, Rh, Ir and NiAl, derived from measurements (three are those of functionals that match molecular beams, one of them RPBE), the mean absolute error was 0.41 eV (46% of the mean size) in rev-vdW-DF2, 0.50 (55%) in r²SCAN+rVV10, 0.35 (39%) in optB88-vdW and 0.16 (18%) in RPBE. On average rev-vdW-DF2 put the 7 from the gas 0.56 eV (77%) too low, the 5 splittings on the surface 0.29 eV (31%) too low and the 3 recombinations 0.28 eV (22%) too high. In rev-vdW-DF2, 29 differences between them of over 0.2 eV (0.87 on average) were 58% off, and 86% had the right sign. So rev-vdW-DF2 missed our pass mark (0.2 eV and 25%, with differences under 50% off and 85% right in sign). RPBE met it. Trends between faces are barely tested. No measured case had a halogen, a precursor or a large ligand, or was on Mo or a silicide.", "In all 26 whole reactions that were checked against tabulated enthalpies (of metal halides, carbonyls and RuO₄), all four methods put the way from the gaseous precursor to the film too far uphill, by a mean 1.6 to 1.9 eV a molecule (47% to 57% of the mean size). Their spread doesn't show this error, and how it's shared among the steps is unknown.", "A random 162 steps were searched again on PET-MAD alone, about three times as hard and from another seed. In rev-vdW-DF2 its top was over 0.1 eV lower (about 14% of a typical barrier) in 24, and that much higher in 11. Only 10 of the lower ones were converged saddles that lead to the products, and those were at most 0.5 eV lower.", "As a test of the program alone, VASP made r²SCAN+rVV10 single points on the same structures for 1099 steps of smaller fragments without spin. Its barriers differed from our DFT code's by a mean 0.004 eV (0.6% of their mean size), and by at most 0.03."], "outcome": "The top is a saddle that was converged on DFT's forces, with a negative curvature along its mode. DFT relaxations from its two sides gave the structures before and after it. Those could stop at 0.05 eV/Å, so either may be a shelf and no true minimum.", "top_above_the_reactants_eV": {"rev-vdW-DF2": 0.77, "r²SCAN+rVV10": 0.7, "optB88-vdW": 0.82, "RPBE": 1.01, "range": "0.31 eV, 38% of their mean size (0.12 eV without RPBE)"}, "reaction_energy_eV": {"rev-vdW-DF2": -0.57, "r²SCAN+rVV10": -0.63, "optB88-vdW": -0.56, "RPBE": -0.69, "range": "0.13 eV, 21% of their mean size (0.07 eV without RPBE)", "signs": "agree"}, "rates": {"about": "By transition-state theory, at kT/h over the highest in free energy of the top and the two sides, with no tunnelling, diffusion or count of equivalent paths. Where two fragments meet, a constant is per site, and is to be multiplied by both coverages. The adsorbate's atoms vibrate harmonically on a rigid slab, with imaginary modes and those under 50 cm⁻¹ raised to that, which understates the entropy of what is loosely bound.", "°C": [200, 300, 400], "forward": {"rev-vdW-DF2_zero_point_change_to_the_top_eV": -0.18, "rev-vdW-DF2_prefactor_over_the_top_at_300_°C_per_s": "1.5e+13", "log10_rate_constant_per_s": {"rev-vdW-DF2": [6.8, 8.0, 8.9], "r²SCAN+rVV10": [7.5, 8.6, 9.3], "optB88-vdW": [6.2, 7.5, 8.4], "RPBE": [4.2, 5.9, 7.0], "range": [3.3, 2.7, 2.3], "range_without_RPBE": [1.3, 1.1, 0.9]}}, "backward": {"rev-vdW-DF2_zero_point_change_to_the_top_eV": -0.05, "rev-vdW-DF2_prefactor_over_the_top_at_300_°C_per_s": "2.2e+12", "log10_rate_constant_per_s": {"rev-vdW-DF2": [-1.5, 1.0, 2.7], "r²SCAN+rVV10": [-1.4, 1.0, 2.8], "optB88-vdW": [-1.9, 0.6, 2.4], "RPBE": [-5.3, -2.2, 0.0], "range": [3.9, 3.2, 2.8], "range_without_RPBE": [0.5, 0.4, 0.4]}}}, "in_rev-vdW-DF2": {"apart": {"Ir(acac)2*": "Ir to 5 Ir; C to 1 Ir (×4); O to 1 Ir (×2)", "Ir(CH3C(O)CC(CH3)O)(acac)*": "Ir to 5 Ir; C to 1 Ir (×2); O to 1 Ir (×2); C to 2 Ir", "H*": "H to 2 Ir"}, "along_the_path": {"before": {"eV_against_the_top_on_the_structures_mesh": -0.58, "parting_C8–H9_Å": 1.11, "bonded": "Ir to 5 Ir; C to 2 Ir; C to 1 Ir (×3); O to 1 Ir"}, "top": {"eV_against_the_top_on_the_structures_mesh": 0.0, "parting_C8–H9_Å": 1.59, "bonded": "Ir to 5 Ir; C to 2 Ir; H to 1 Ir; C to 1 Ir (×3); O to 1 Ir"}, "after": {"eV_against_the_top_on_the_structures_mesh": -0.68, "parting_C8–H9_Å": 2.78, "bonded": "Ir to 5 Ir; C to 2 Ir; H to 2 Ir; C to 1 Ir (×3); O to 1 Ir"}}, "at_the_top": {"bonds_to_the_slab_Å": {"Ir1–Ir(s)": [2.61, 2.64, 2.65, 2.76, 2.77], "C8–Ir(s)": [2.1, 2.15], "H9–Ir(s)": [1.67], "C10–Ir(s)": [2.14], "C22–Ir(s)": [2.19], "C24–Ir(s)": [2.26], "O29–Ir(s)": [1.99]}, "own_bonds_Å": {"C2–C6": 1.5, "Ir1–O7": 2.23, "C6–O7": 1.26, "C6–C8": 1.47, "C8–C10": 1.51, "C10–C11": 1.5, "Ir1–O15": 2.09, "C10–O15": 1.35, "C16–C20": 1.5, "Ir1–O21": 2.26, "C20–O21": 1.25, "C20–C22": 1.47, "C22–C24": 1.45, "C24–C25": 1.51, "C24–O29": 1.35}, "bader_charge_e": -0.52, "bader_charges_e": {"Ir1": 0.57, "C2": 0.0, "C6": 0.84, "O7": -1.03, "C8": -0.24, "C10": 0.55, "C11": 0.04, "O15": -0.97, "C16": -0.01, "C20": 0.87, "O21": -1.09, "C22": -0.12, "C24": 0.54, "C25": 0.03, "O29": -0.96}, "work_function_eV": {"clean": 5.53, "with_it": 4.76}, "d_band_centre_of_the_bonded_atoms_when_clean_eV": -2.04, "largest_move_of_a_slab_atom_Å": 0.15, "wavenumbers_cm-1": "919i 69 76 83 85 93 103 104 116 129 135 140 144 163 170 175 180 207 211 218 223 272 306 321 324 343 375 387 402 462 478 485 491 539 555 589 606 621 632 804 814 861 889 890 936 958 960 985 988 993 1002 1005 1120 1126 1173 1192 1233 1246 1328 1333 1341 1349 1372 1389 1400 1401 1408 1411 1418 1422 1425 1485 1511 1865 2921 2924 2927 2931 2991 2991 2991 3003 3028 3032 3038 3040 3050", "structure_Å": "Ir1 0.00 0.00 0.88; C2 -0.41 4.11 2.48; H3 -0.89 4.09 3.47; H4 -0.89 4.90 1.89; H5 0.66 4.32 2.60; C6 -0.58 2.78 1.83; O7 0.43 2.04 1.68; C8 -1.94 2.29 1.51; H9 -3.06 3.38 1.80; C10 -2.28 0.97 2.18; C11 -3.52 0.80 3.00; H12 -3.30 1.07 4.05; H13 -4.33 1.45 2.63; H14 -3.85 -0.25 2.97; O15 -1.22 0.23 2.56; C16 2.28 -2.45 2.68; H17 2.05 -2.45 3.76; H18 1.36 -2.71 2.13; H19 3.05 -3.21 2.48; C20 2.72 -1.06 2.31; O21 1.87 -0.16 2.14; C22 4.17 -0.80 2.22; H23 4.78 -1.60 2.65; C24 4.88 0.46 2.07; C25 6.31 0.54 2.54; H26 6.86 1.27 1.93; H27 6.82 -0.43 2.48; H28 6.32 0.89 3.59; O29 4.26 1.66 2.01; Ir(s) -0.15 1.25 -1.44; Ir(s) 0.42 -1.46 -1.28; Ir(s) 2.24 0.34 -0.72; Ir(s) -2.35 0.76 0.05; Ir(s) -1.82 -1.89 0.03; Ir(s) -2.97 3.49 0.13; Ir(s) 4.67 -0.62 0.10; Ir(s) 4.12 2.09 0.07"}}, "notes": ["Whatever has over nine atoms other than H is in a wider cell than the rest. Each energy is taken against its own cell's clean slab."], "run_times": ["a search for a fragment's poses with the learned potential PET-MAD (149 atoms): 2,235 s on 16 vCPUs (Intel Xeon).", "a search for a step's saddles with the learned potential PET-MAD (149 atoms): 1,526 s on 16 vCPUs (AMD EPYC).", "rev-vdW-DF2 search for a saddle and its ends in our DFT code, with the learned potential PET-MAD choosing the steps, 2 runs (149 atoms): 2,293 to 4,139 s each on 16 vCPUs (Intel Xeon).", "rev-vdW-DF2 relaxation of a slab in our DFT code (120 atoms): 117 s on 16 vCPUs (AMD EPYC).", "rev-vdW-DF2 single point on a slab in our DFT code, with a search for lower electronic states, 3 runs (120 to 149 atoms): 74 to 715 s each on 16 vCPUs (AMD EPYC).", "r²SCAN+rVV10 single point on a slab in our DFT code, with a search for lower electronic states, 2 runs (120 to 149 atoms): 285 to 294 s each on 16 vCPUs (AMD EPYC).", "optB88-vdW single point on a slab in our DFT code, with a search for lower electronic states, 2 runs (120 to 149 atoms): 106 to 395 s each on 16 vCPUs (AMD EPYC, Intel Xeon).", "RPBE single point on a slab in our DFT code, with a search for lower electronic states, 2 runs (120 to 149 atoms): 81 to 178 s each on 16 vCPUs (AMD EPYC, Intel Xeon).", "searches for saddles and their ends with a learned potential, and not DFT (149 atoms): 29 s on one shared H100.", "rev-vdW-DF2 force constants of an adsorbate by finite differences in our DFT code, 5 runs (149 atoms): 1,538 to 3,227 s each on 16 vCPUs (AMD EPYC, Intel Xeon)."]}